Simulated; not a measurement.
{"formula": "KLi2AsS4", "space_group": "I-42m", "property": "band gap", "method": {"name": "HSE06, without phonons or spin–orbit coupling, but for the values that name the coupling", "program": "dft", "known_error": "In our tests on 150 semiconductors to which it gave 1 to 4 eV, HSE06 missed the measured gap by 0.3 eV on average, and was up to about 1 eV too narrow in ionic ones."}, "notes": ["Coordinates of k are in the reciprocal axes of the conventional cell."], "values": {"band_gap_eV": 2.96, "gap_type": "direct", "valence_top_at": "zone-boundary point k = (0, 0, 1)", "conduction_bottom_at": "zone-boundary point k = (0, 0, 1)", "least_direct_gap_eV": 2.96, "band_gap_with_spin_orbit_eV": 2.95}, "structure": {"cell": {"a": 6.59, "c": 8.262}, "sites": [["K", "2a", 0, 0, 0], ["Li", "4d", 0, 0.5, 0.25], ["As", "2b", 0, 0, 0.5], ["S", "8i", 0.1909, 0.1909, 0.3487]], "relaxed_in": "r²SCAN", "starting_structure": "a calculated one from the Alexandria database"}, "ground_state": {"method": "r²SCAN", "program": "dft", "energy_above_hull_meV_per_atom": 0, "band_gap_eV": 2.19, "magnetic_order": "none"}, "notes_on_the_results": {"notes": ["The gap with spin–orbit coupling is HSE06's, less the 0.01 eV that the coupling takes from the gap in r²SCAN on this structure."]}, "run_times": {"this_property": ["HSE06 single point with band energies (8 atoms, 75 k-points, bands at 6 k-points): 12 s on 16 vCPUs (AMD EPYC).", "r²SCAN+SOC single point with band energies (8 atoms, 75 k-points, with a search for the band edges over many further k-points): 13 s on 16 vCPUs (AMD EPYC).", "Together these used 6.7 vCPU-minutes.", "Of these, the runs added for a study of the band edges with spin–orbit coupling (methods run: r²SCAN+SOC) used 3.5 vCPU-minutes.", "A calculation may also rest on runs that weren't added for it."]}}